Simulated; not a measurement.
{"formula": "C13H18N2O7", "space_group": "P1", "property": "refractive index and optical absorption", "method": {"name": "r²SCAN+rVV10 by independent particles, moved to HSE06's gap, without excitons, local fields, phonons or spin–orbit coupling", "program": "dft", "known_error": "In our tests on three crystals of molecules or rare-gas atoms the refractive index was 6 to 9% too high, partly because their relaxed cells are denser than the measured ones."}, "notes": ["Local fields, which are strong in a molecule or a molecular ion, would lower the index most along its bonds, and can halve the birefringence, though they hardly changed a carbonate's.", "The onsets rest on HSE06's gap, which is too narrow in such crystals, and leave out excitons, which lower a real edge and so take back much of that error, or reverse it. In our two tests, that gap lay 0.3 and 0.4 eV above the measured edge of absorption.", "Coordinates of k are in the reciprocal axes of the conventional cell.", "The remaining notes are on the crystal's structure and ground state.", "In a crystal of molecules, the gap in r²SCAN+rVV10 was typically 35 to 45% narrower than by G₀W₀ in our tests."], "structure": {"cell": {"a": 5.86, "b": 6.628, "c": 9.356, "alpha": 77.68, "beta": 81.61, "gamma": 76.28}, "sites": [["C", "1a", 0, 0, 0], ["C", "1a", 0.0121, 0.7643, 0.0312], ["C", "1a", 0.0458, 0.1628, 0.1973], ["C", "1a", 0.1851, 0.0666, 0.0701], ["C", "1a", 0.2592, 0.2488, 0.5036], ["C", "1a", 0.3569, 0.8487, 0.5524], ["C", "1a", 0.4007, 0.054, 0.4651], ["C", "1a", 0.4441, 0.1683, 0.8635], ["C", "1a", 0.4951, 0.4427, 0.3048], ["C", "1a", 0.5394, 0.3495, 0.7715], ["C", "1a", 0.5677, 0.0645, 0.3492], ["C", "1a", 0.8007, 0.2462, 0.1458], ["C", "1a", 0.9702, 0.7878, 0.6463], ["H", "1a", 0.018, 0.057, 0.8809], ["H", "1a", 0.0396, 0.039, 0.2947], ["H", "1a", 0.0413, 0.6616, 0.7348], ["H", "1a", 0.1177, 0.2882, 0.2205], ["H", "1a", 0.1814, 0.6866, 0.9803], ["H", "1a", 0.2294, 0.5738, 0.4445], ["H", "1a", 0.3306, 0.9352, 0.1023], ["H", "1a", 0.35, 0.849, 0.6698], ["H", "1a", 0.4085, 0.4375, 0.6965], ["H", "1a", 0.5017, 0.7212, 0.5232], ["H", "1a", 0.5631, 0.4566, 0.8393], ["H", "1a", 0.6762, 0.9249, 0.3122], ["H", "1a", 0.7047, 0.2938, 0.7081], ["H", "1a", 0.7774, 0.4074, 0.0828], ["H", "1a", 0.8219, 0.746, 0.6105], ["H", "1a", 0.8364, 0.6537, 0.2107], ["H", "1a", 0.8692, 0.7348, 0.9803], ["H", "1a", 0.9112, 0.9373, 0.6851], ["O", "1a", 0.0982, 0.2632, 0.6034], ["O", "1a", 0.1412, 0.8067, 0.5213], ["O", "1a", 0.2797, 0.2328, 0.9699], ["O", "1a", 0.4992, 0.9868, 0.8448], ["O", "1a", 0.5455, 0.6123, 0.2428], ["O", "1a", 0.7719, 0.1042, 0.0605], ["O", "1a", 0.9944, 0.6821, 0.1846], ["N", "1a", 0.321, 0.4306, 0.4181], ["N", "1a", 0.6115, 0.2511, 0.2674]], "relaxed_in": "r²SCAN+rVV10", "starting_structure": "a measured one from the Crystallography Open Database"}, "values": {"refractive_index_at_long_wavelengths": 1.63, "electronic_permittivity": 2.67, "refractive_index_at_589_nm": 1.66, "refractive_index_at_589_nm_by_polarisation": {"at 41° from a": 1.51, "at 14° from b": 1.67, "at 49° from a": 1.79}, "birefringence_at_long_wavelengths": 0.246, "birefringence_at_589_nm": 0.274, "abbe_number": 37, "onset_of_direct_absorption_at_1_per_μm_eV": 5.0, "onset_above_band_gap_eV": 0.06, "onset_of_direct_absorption_at_10_per_μm_eV": 5.0, "direct_absorption_at_589_nm_per_μm": 0, "efficiency_of_an_ideal_solar_cell_0.5_μm_thick_by_direct_absorption_percent": 0.0}, "ground_state": {"method": "r²SCAN+rVV10", "program": "dft", "energy_above_hull_meV_per_atom": 207, "magnetic_order": "none"}, "notes_on_the_results": {"notes": ["Every transition is moved up by 0.98 eV, which makes the least direct gap 5.00 eV, as in HSE06. The band gap in HSE06 is 4.94 eV, and without phonons nothing is absorbed between the two.", "The transition across r²SCAN+rVV10's least direct gap, at the zone-boundary point k = (0.5, 0, 0), is weak: its Kane energy 2|p|²/m is 0.92 eV, as a mean over polarisations. The first transition at that point whose mean Kane energy is 1 eV or more lies 2.19 eV higher. But absorption is strong just above that gap, so the transition across the least direct gap doesn't describe the edge.", "Some polarisation reaches 1 per μm at 5.00 eV, and each has done so by 5.93 eV. But they don't all reach it at once until 6.09 eV.", "Up to 12 eV, the mean ε₂, smoothed by 0.1 eV, has 6 peaks, of which the lowest in energy and the most prominent are 2.8 at 5.1 eV, 1.6 at 6.1 eV, 2.2 at 7.4 eV and 1.2 at 7.9 eV."]}, "run_times": {"this_property": ["HSE06 single point with band energies (40 atoms, 18 k-points, bands at 7 k-points): 27 s on 16 vCPUs (AMD EPYC).", "r²SCAN+rVV10 single point with independent-particle optics (40 atoms, 60 k-points, 150 bands, k·p interpolation between the k-points): 39 s on 16 vCPUs (AMD EPYC).", "r²SCAN+rVV10 single point with independent-particle optics (40 atoms, 60 k-points, 1 k-point for the optics, 58 empty bands): 38 s on 16 vCPUs (AMD EPYC).", "Together these used 28 vCPU-minutes."]}}